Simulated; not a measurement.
{"formula": "MnPd15Sn4", "space_group": "P4/mmm", "property": "Mössbauer parameters", "of": {"nucleus": "119Sn"}, "method": {"name": "r²SCAN", "program": "dft", "known_error": "In our tests its isomer shifts missed 27 measured ones by 0.12 mm/s on average, and its splittings were typically a quarter off, and too large for tin(II)."}, "notes": ["The parameters are for atoms at rest. Velocities are for the γ ray of 23.87 keV. The splitting has the sign of eQVzz, for the excited level's tabulated quadrupole moment Q of −132 mb (Stone, IAEA, INDC(NDS)-0833, 2021). A site's number counts its element's sites in the structure's order.", "The hyperfine field rests on the calculated magnetic order, leaves out its orbital and dipolar parts, and isn't given as a value. At Sb in Pd₂MnSb it was 15% too large (Phys. Rev. C 13, OSTI 7362589).", "The isomer shift is against CaSnO₃ or SnO₂, from the density at the nucleus by a straight line that is fitted to the measured shifts of 27 sites. How well it ranks similar crystals hasn't been tested.", "Spin–orbit coupling is left out, which can move the gradients at and beside Sn. In our tests it moved some heavy elements' by next to nothing, and Bi's in Bi₂Se₃ by over half.", "The gradients are those of the magnetic state, whose order, uneven filling of the orbitals or slight distortion can give a site a gradient or an asymmetry that the structure's symmetry forbids.", "The remaining notes are on the crystal's structure and ground state.", "r²SCAN can give a metal moments that are too large, or that the real one lacks, and can choose the wrong order."], "caution": "Some of these results are doubtful; see the notes after them.", "structure": {"cell": {"a": 3.994, "c": 19.81}, "sites": [["Mn", "1a", 0, 0, 0], ["Pd", "1c", 0.5, 0.5, 0], ["Pd", "2e", 0, 0.5, 0.5], ["Pd", "2h", 0.5, 0.5, 0.1975], ["Pd", "2h", 0.5, 0.5, 0.3989], ["Pd", "4i", 0, 0.5, 0.0964], ["Pd", "4i", 0, 0.5, 0.2976], ["Sn", "2g", 0, 0, 0.1956], ["Sn", "2g", 0, 0, 0.3986]], "relaxed_in": "r²SCAN", "starting_structure": "a calculated one from the Alexandria database"}, "values": {"sites": {"Sn1": {"isomer_shift_mm_per_s": 1.68, "quadrupole_splitting_mm_per_s": 0.06, "Vzz_1e21_V_per_m2": -0.71, "asymmetry": 0, "Vzz_axis": "along c", "contact_hyperfine_field_T": null}, "Sn2": {"isomer_shift_mm_per_s": 1.69, "quadrupole_splitting_mm_per_s": 0.01, "contact_hyperfine_field_T": null}}, "mean_isomer_shift_mm_per_s": 1.69}, "ground_state": {"method": "r²SCAN", "program": "dft", "energy_above_hull_meV_per_atom": 9, "magnetic_order": "ferromagnetic", "kind_of_order_is_decided_in_this_method": false}, "notes_on_the_results": {"notes": ["At Sn1, a coarser mesh of k-points changes the quadrupole splitting by 0.01 mm/s.", "At Sn1 the calculation gives a contact hyperfine field of −20.1 T, counted as positive along the crystal's net spin moment.", "At Sn2, a coarser mesh of k-points changes the quadrupole splitting by 0.01 mm/s.", "So its gradient, in 10²¹ V/m², isn't given as a value: Vzz = −0.065 along c and η = 0.", "At Sn2 the calculation gives a contact hyperfine field of −2.5 T, counted as positive along the crystal's net spin moment.", "By Löwdin's projections, Sn1's valence shell holds 1.42 s and 2.49 p electrons, of which the p orbital along the axis of Vzz holds 0.85 electrons, and the two across it 0.82 each on average; Sn2's valence shell holds 1.42 s and 2.47 p electrons, of which the p orbital along the axis of Vzz holds 0.82 electrons, and the two across it 0.82 each on average. These counts move charge from anions to cations, so they compare only between sites with like neighbours, and to about 0.03 electron. In our tests an imbalance of under 0.2 electron followed the gradient poorly. In a few test crystals an s electron was worth about +3.6 mm/s of shift, and a p electron −0.4.", "The remaining notes are on the crystal's structure and ground state.", "The magnetic order is undecided, since the lowest states are too close to rank with confidence."]}, "run_times": {"this_property": ["r²SCAN single point with electric field gradients, 2 runs (20 atoms, spin-polarised): 42 s (324 k-points) and 2.6 min (576 k-points) on 16 vCPUs.", "r²SCAN single point (20 atoms, 676 k-points, spin-polarised): 89 s on 16 vCPUs (AMD EPYC).", "Together these used 76 vCPU-minutes."]}}